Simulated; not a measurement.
{"material": "amorphous SiO₂/largely crystalline HfO₂ with an oxide layer of 75% Ta and 25% Ca", "family": "dipole layers between amorphous silica and largely crystalline hafnia", "design": {"dopant": "Ca", "codopant": "Ta", "share": 75}, "added_cations_1e14_per_cm2": {"Ca": 1.81, "Ta": 5.44}, "method": "Learned potentials made this structure. NEP89 quenched the two films, and PET-MAD relaxed them, and then, with every mass set to 25 u, melted the middle of the stack at 5000 K, held it at 3200 K for 4.5 ps, cooled it to 1400 K in 9 ps and then to 100 K, and relaxed it. r²SCAN at 500 eV (PAW, Γ point, dipole correction) then relaxed it for up to 12 steps, towards 0.12 eV/Å. Atoms tagged 0 stayed where the potentials put them, and those tagged 2 moved as one body. The undoped stacks' and crystalline oxides' values were calculated beforehand in the DFT code, with the same PAW files. A threshold shift is the vacuum step of a blank, which is the same stack with a layer of HfO₂, less this stack's.", "check_against_measurements": "This method missed its check: for six elements, differences between mean shifts were 0.32 V off, where 0.25 was allowed and predicting no change gives 0.44. That supports a large change's direction, and not its size. The other quantities are unchecked. No measured shift was compared for Ca.", "limits": "There is no silicon channel, gate metal or fixed charge, and the layer was put at the interface by hand. The potentials have no explicit long-range electrostatics. PET-MAD's energies favour large dipoles more than r²SCAN's do, so it probably exaggerates differences between layers. The slab's free faces can set its gap. The melt's height is fixed by an assumed volume for each oxide, which the added thickness mostly repeats.", "note": "This is one small glass. Its step scatters from glass to glass by 0.6 to 1.2 V, depending on the layer, so only the mean of many is a prediction. A state's shares are as the DFT code divides it among the atoms, and another division would give other shares.", "zero_of_the_shifts": "The blank only adds HfO₂ to HfO₂, which should shift nothing, yet its vacuum step lies 0.26 ± 0.05 V from that of the stack with no layer, for an unknown cause. So the zero of these shifts is unsure by about that much, and those from the blank were mostly more negative than the measured ones.", "threshold_shift_of_all_cells_V": {"mean": -0.268, "standard_error": 0.07, "cells": 128, "mean_from_the_stack_with_no_layer": -0.003}, "r2SCAN": {"vacuum_step_hafnia_less_silica_eV": -1.053, "slab_gap_eV": 3.557, "highest_filled_state_shares": {"Si": 0.0, "O": 0.95, "Hf": 0.05, "Ta": 0.0, "Ca": 0.0}, "lowest_empty_state_shares": {"Si": 0.0, "O": 0.35, "Hf": 0.08, "Ta": 0.56, "Ca": 0.0}, "threshold_shift_V": -0.343, "largest_force_left_eV_per_angstrom": 0.102, "dopants": {"Ca": {"effective_coordination_number": 4.82, "oxygen_bond_angstrom": 2.357, "share_of_its_oxygens_on_Si": 0.38, "share_of_its_oxygens_on_Hf": 0.5}, "Ta": {"effective_coordination_number": 5.02, "oxygen_bond_angstrom": 1.945, "share_of_its_oxygens_on_Si": 0.11, "share_of_its_oxygens_on_Hf": 0.74}}, "Si_O_Si_bridges": 43, "oxygens_on_one_Si": 10, "O_O_bonds": 0}, "structure_from_the_learned_potentials": {"cell_angstrom": [10.5, 10.5, 29.0], "elements": "Si O O Si O O O O O O O O O O Si O O O O Si O Si O Si O O O Si O O Si O Si Si O O O O O Si O O Si Si Si Si Si O O O O O O Si Si O O O Si Si Si Si O O O O O O Si Si O O O O Hf O O Hf Hf O O Hf O O O O O Hf Hf O O Hf Hf O O Hf O O O O O Hf O O O Hf Hf Hf O O Hf O O O Hf O O O O O O O O Hf O Hf Hf Hf Hf O O O O O O O O Hf Hf Hf Hf O O O O Ta O Ta O O Ta O O Ta O O Ca O O O O O O Ca Ta Ta O O O", "tags": "1001111100110100100000001010110110011001000101000001100100111100111110012212212222211111122211212111212122211212122211221122112121112212122211111111111111111111111111111", "positions_angstrom": [[5.653, 5.387, 9.651], [6.033, 1.217, 6.061], [3.886, 8.082, 8.377], [3.144, 3.519, 10.764], [1.173, 1.125, 11.443], [9.52, 4.518, 11.423], [9.74, 0.406, 9.817], [6.973, 4.615, 10.199], [4.447, 2.524, 7.787], [1.002, 2.716, 5.024], [1.34, 2.043, 13.888], [6.342, 1.462, 18.217], [8.086, 0.843, 7.746], [1.577, 7.855, 9.562], [3.244, 1.565, 8.317], [6.092, 9.52, 7.593], [1.717, 4.304, 11.077], [9.304, 9.105, 7.795], [6.905, 5.936, 5.789], [1.547, 9.244, 5.628], [5.449, 5.414, 8.04], [9.769, 4.477, 8.256], [0.288, 3.91, 7.156], [2.596, 6.413, 5.751], [4.389, 8.729, 14.087], [10.462, 9.365, 5.348], [7.782, 9.207, 9.804], [6.982, 0.121, 6.763], [0.69, 6.553, 11.646], [4.328, 4.593, 10.343], [2.14, 1.703, 5.639], [7.809, 2.494, 11.4], [3.439, 1.585, 16.448], [4.805, 9.402, 8.564], [7.857, 9.764, 5.694], [9.003, 3.377, 9.148], [2.958, 5.253, 14.623], [8.753, 5.523, 7.566], [1.642, 5.239, 5.153], [2.214, 1.489, 12.668], [5.622, 3.816, 5.888], [9.032, 7.354, 5.732], [8.516, 5.862, 6.002], [6.527, 8.409, 10.5], [4.952, 2.414, 6.236], [10.386, 0.164, 11.296], [9.152, 8.893, 6.16], [4.192, 6.049, 5.731], [2.104, 0.169, 5.087], [2.278, 7.878, 5.046], [9.487, 4.816, 5.141], [2.901, 2.313, 9.701], [0.313, 9.119, 11.455], [5.515, 5.344, 6.404], [2.284, 7.912, 8.128], [5.289, 9.411, 10.104], [2.138, 6.531, 7.306], [2.01, 1.713, 7.275], [8.69, 10.175, 8.835], [1.378, 7.962, 11.158], [0.386, 5.204, 10.809], [8.291, 3.764, 10.565], [3.814, 0.082, 8.155], [1.738, 9.137, 7.231], [0.162, 5.407, 9.249], [9.328, 0.457, 12.488], [6.003, 6.938, 10.006], [2.785, 8.242, 11.912], [3.0, 9.106, 13.299], [0.465, 4.179, 5.566], [3.65, 2.209, 5.289], [1.744, 8.786, 14.222], [7.31, 10.132, 23.91], [2.062, 3.121, 23.927], [7.326, 8.052, 19.791], [2.062, 10.126, 23.915], [4.506, 6.618, 23.976], [5.004, 4.795, 19.745], [5.935, 3.121, 22.436], [9.75, 3.125, 23.973], [7.31, 3.128, 23.903], [0.69, 10.126, 22.443], [9.751, 6.628, 23.967], [6.01, 9.738, 16.942], [6.883, 8.094, 15.339], [5.958, 6.638, 20.399], [8.783, 2.956, 20.005], [1.65, 8.691, 16.188], [8.7, 4.901, 20.138], [2.062, 6.628, 23.926], [4.506, 3.116, 23.971], [0.692, 3.127, 22.452], [2.266, 1.637, 19.776], [8.531, 0.808, 16.84], [10.075, 4.876, 22.158], [6.28, 9.122, 13.667], [2.098, 8.374, 21.964], [6.259, 10.034, 20.195], [1.344, 8.636, 18.29], [5.954, 3.082, 20.41], [7.346, 8.375, 21.958], [2.556, 8.218, 19.854], [10.073, 8.377, 22.152], [0.536, 6.974, 16.006], [2.101, 4.878, 21.97], [8.604, 8.376, 23.54], [3.354, 1.368, 23.549], [6.81, 1.632, 16.136], [10.238, 4.988, 18.755], [7.348, 4.884, 21.954], [4.935, 10.468, 18.705], [4.505, 10.118, 23.974], [8.653, 8.754, 18.219], [9.751, 10.126, 23.966], [8.601, 1.376, 23.537], [7.345, 1.377, 21.952], [0.767, 1.151, 18.326], [4.865, 4.648, 17.752], [10.074, 1.379, 22.153], [4.818, 1.369, 22.152], [8.916, 0.162, 19.79], [7.082, 3.559, 16.488], [4.824, 4.872, 22.161], [3.354, 8.368, 23.549], [3.363, 10.291, 20.032], [1.763, 4.953, 19.718], [8.602, 4.876, 23.541], [8.299, 9.382, 16.352], [5.936, 10.122, 22.441], [3.315, 3.523, 19.751], [0.953, 3.128, 20.376], [8.754, 6.89, 20.243], [2.098, 1.381, 21.964], [4.822, 8.37, 22.158], [7.519, 2.466, 14.305], [7.312, 6.627, 23.92], [10.348, 9.653, 16.405], [0.692, 6.627, 22.449], [5.941, 6.622, 22.446], [3.357, 4.869, 23.554], [7.475, 1.58, 19.878], [3.338, 7.325, 16.418], [3.426, 6.247, 19.722], [1.923, 5.248, 17.563], [8.552, 5.893, 16.675], [10.425, 5.45, 16.861], [2.956, 3.14, 16.241], [3.434, 5.118, 16.345], [2.422, 0.338, 16.101], [1.066, 6.745, 20.382], [5.214, 7.934, 16.674], [7.113, 4.887, 18.91], [3.254, 2.706, 12.179], [10.326, 10.047, 18.749], [6.421, 7.202, 17.92], [7.59, 10.442, 14.592], [0.353, 1.558, 15.959], [6.866, 8.207, 12.057], [6.143, 0.359, 12.558], [0.065, 4.019, 15.725], [4.246, 8.594, 18.336], [3.108, 0.178, 12.93], [3.596, 1.422, 18.1], [1.272, 4.242, 13.756], [6.79, 5.256, 17.051], [7.669, 1.323, 12.897], [4.871, 1.425, 15.723], [0.861, 9.958, 20.333], [5.384, 6.024, 15.867]]}, "structure_after_r2SCAN": {"cell_angstrom": [10.5, 10.5, 29.0], "elements": "Si O O Si O O O O O O O O O O Si O O O O Si O Si O Si O O O Si O O Si O Si Si O O O O O Si O O Si Si Si Si Si O O O O O O Si Si O O O Si Si Si Si O O O O O O Si Si O O O O Hf O O Hf Hf O O Hf O O O O O Hf Hf O O Hf Hf O O Hf O O O O O Hf O O O Hf Hf Hf O O Hf O O O Hf O O O O O O O O Hf O Hf Hf Hf Hf O O O O O O O O Hf Hf Hf Hf O O O O Ta O Ta O O Ta O O Ta O O Ca O O O O O O Ca Ta Ta O O O", "tags": "1001111100110100100000001010110110011001000101000001100100111100111110012212212222211111122211212111212122211212122211221122112121112212122211111111111111111111111111111", "positions_angstrom": [[5.673, 5.418, 9.641], [6.033, 1.217, 6.061], [3.886, 8.082, 8.377], [3.151, 3.584, 10.736], [1.254, 1.194, 11.371], [9.515, 4.561, 11.408], [9.821, 0.433, 9.735], [7.0, 4.67, 10.178], [4.447, 2.524, 7.787], [1.002, 2.716, 5.024], [1.314, 2.151, 13.847], [6.314, 2.036, 18.288], [8.086, 0.843, 7.746], [1.625, 7.902, 9.59], [3.244, 1.565, 8.317], [6.092, 9.52, 7.593], [1.739, 4.382, 11.017], [9.304, 9.105, 7.795], [6.905, 5.936, 5.789], [1.547, 9.244, 5.628], [5.449, 5.414, 8.04], [9.769, 4.477, 8.256], [0.288, 3.91, 7.156], [2.596, 6.413, 5.751], [4.45, 8.925, 14.108], [10.462, 9.365, 5.348], [7.807, 9.259, 9.824], [6.982, 0.121, 6.763], [0.686, 6.618, 11.633], [4.35, 4.649, 10.338], [2.14, 1.703, 5.639], [7.759, 2.562, 11.423], [3.302, 2.075, 16.475], [4.805, 9.402, 8.564], [7.857, 9.764, 5.694], [9.004, 3.378, 9.153], [3.036, 5.791, 14.678], [8.753, 5.523, 7.566], [1.642, 5.239, 5.153], [2.212, 1.593, 12.642], [5.622, 3.816, 5.888], [9.032, 7.354, 5.732], [8.516, 5.862, 6.002], [6.55, 8.43, 10.48], [4.952, 2.414, 6.236], [10.451, 0.26, 11.228], [9.152, 8.893, 6.16], [4.192, 6.049, 5.731], [2.104, 0.169, 5.087], [2.278, 7.878, 5.046], [9.487, 4.816, 5.141], [2.938, 2.346, 9.699], [0.328, 9.204, 11.449], [5.515, 5.344, 6.404], [2.284, 7.912, 8.128], [5.303, 9.428, 10.101], [2.138, 6.531, 7.306], [2.01, 1.713, 7.275], [8.717, 10.197, 8.826], [1.388, 8.03, 11.185], [0.382, 5.255, 10.811], [8.294, 3.795, 10.57], [3.814, 0.082, 8.155], [1.738, 9.137, 7.231], [0.142, 5.433, 9.244], [9.413, 0.683, 12.366], [6.025, 6.978, 9.954], [2.755, 8.323, 12.014], [3.036, 9.265, 13.342], [0.465, 4.179, 5.566], [3.65, 2.209, 5.289], [1.797, 9.085, 14.325], [7.29, 10.68, 23.97], [2.042, 3.669, 23.988], [7.291, 8.589, 19.852], [2.043, 10.674, 23.976], [4.486, 7.166, 24.037], [4.956, 5.305, 19.773], [5.915, 3.669, 22.496], [9.73, 3.673, 24.034], [7.29, 3.676, 23.964], [0.67, 10.674, 22.504], [9.732, 7.176, 24.028], [5.988, 10.264, 16.958], [6.829, 8.459, 15.508], [5.95, 7.155, 20.454], [8.764, 3.501, 20.134], [1.589, 9.179, 16.275], [8.637, 5.446, 20.184], [2.042, 7.176, 23.986], [4.486, 3.664, 24.032], [0.672, 3.675, 22.513], [2.167, 2.13, 19.82], [8.376, 1.29, 16.624], [10.055, 5.424, 22.218], [6.38, 9.179, 13.632], [2.079, 8.922, 22.024], [6.232, 10.584, 20.236], [1.341, 9.152, 18.382], [5.943, 3.636, 20.468], [7.327, 8.923, 22.019], [2.551, 8.735, 19.933], [10.053, 8.925, 22.212], [0.476, 7.461, 16.136], [2.082, 5.426, 22.031], [8.585, 8.924, 23.601], [3.334, 1.916, 23.609], [6.644, 2.241, 16.248], [10.196, 5.511, 18.818], [7.328, 5.432, 22.015], [4.887, 11.034, 18.761], [4.485, 10.666, 24.034], [8.598, 9.271, 18.273], [9.732, 10.674, 24.027], [8.582, 1.924, 23.598], [7.325, 1.925, 22.012], [0.678, 1.651, 18.334], [4.82, 5.095, 17.769], [10.054, 1.927, 22.214], [4.799, 1.917, 22.213], [8.882, 0.724, 19.784], [6.979, 4.155, 16.324], [4.804, 5.42, 22.222], [3.334, 8.916, 23.61], [3.366, 10.852, 20.103], [1.728, 5.479, 19.78], [8.582, 5.424, 23.601], [8.221, 9.844, 16.356], [5.916, 10.67, 22.502], [3.283, 4.061, 19.81], [0.921, 3.652, 20.422], [8.719, 7.431, 20.31], [2.078, 1.929, 22.024], [4.802, 8.918, 22.219], [7.44, 2.482, 14.325], [7.292, 7.175, 23.98], [10.3, 10.149, 16.552], [0.673, 7.175, 22.51], [5.921, 7.17, 22.507], [3.337, 5.417, 23.614], [7.461, 2.13, 19.966], [3.272, 7.798, 16.56], [3.406, 6.784, 19.741], [1.883, 5.706, 17.619], [8.536, 6.362, 16.718], [10.416, 5.882, 16.903], [2.81, 3.603, 16.13], [3.422, 5.692, 16.42], [2.328, 0.783, 16.168], [1.052, 7.29, 20.434], [5.161, 8.464, 16.753], [7.083, 5.37, 18.904], [3.25, 2.833, 12.191], [10.295, 10.531, 18.784], [6.335, 7.697, 18.007], [7.962, 10.329, 14.31], [0.203, 1.946, 15.935], [6.86, 8.188, 12.039], [6.161, 0.389, 12.588], [0.072, 4.447, 15.764], [4.209, 9.166, 18.391], [3.156, 0.318, 12.905], [3.49, 1.963, 18.131], [1.642, 4.32, 13.972], [6.767, 5.814, 17.074], [7.706, 1.351, 12.922], [4.754, 1.885, 15.794], [0.852, 10.558, 20.382], [5.302, 6.559, 15.943]]}, "run_times": ["melt and quench of 2 cells with the learned potential PET-MAD, 64 runs (169 atoms): 2,121 to 4,996 s each on 4 vCPUs (AMD EPYC, Intel Xeon).", "r²SCAN relaxation, 128 runs (169 atoms): 104 to 1,045 s each on 16 vCPUs (AMD EPYC, Intel Xeon).", "HSE06 single point, 4 runs (169 atoms): 406 to 755 s each on 16 vCPUs (AMD EPYC)."]}